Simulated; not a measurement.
{"formula": "ZnGeAsP", "space_group": "I2_12_12_1", "property": "Seebeck coefficient against doping and temperature", "of": {"carriers": "holes"}, "method": {"name": "Boltzmann equation at a constant relaxation time, on HSE06's bands with spin–orbit coupling, as our own script fitted them to its levels and r²SCAN's", "program": "The DFT code and BoltzTraP2 26.3.1"}, "notes": ["BoltzTraP2 interpolated the bands from 526 k-points that symmetry leaves distinct, and misses further points near the edges by about 1 meV.", "Each mass is that of one parabolic band with as many holes and the same conductivity or Seebeck coefficient.", "The values without an axis are for grains of all orientations side by side.", "While one sign of carrier conducts, the coefficient depends on how the relaxation time changes with energy, and not on its length. The second set of values has scattering in proportion to the density of states, which in doped crystals missed measurements by more, nearly always falling short, and sometimes had the wrong sign.", "Doping only moves the Fermi level in the static crystal's bands, which is crude at 10²¹ per cm³. Phonon drag and polarons are left out, and whether the crystal can be so doped or so heated isn't calculated.", "The remaining notes are on the crystal's structure and ground state.", "The gap in r²SCAN is typically 20 to 30% too narrow, by our tests."], "caution": "Some of these results are doubtful; see the notes after them.", "structure": {"cell": {"a": 5.534, "b": 5.574, "c": 10.975}, "sites": [["Zn", "4c", 0, 0.25, 0.1166], ["Ge", "4c", 0, 0.25, 0.6223], ["As", "4a", 0.7533, 0, 0.25], ["P", "4b", 0.25, 0.992, 0]], "relaxed_in": "r²SCAN", "starting_structure": "a calculated one from the Materials Project"}, "values": {"net_doping_per_cm3": [1e+18, 1e+19, 1e+20, 1e+21], "seebeck_coefficient_microvolt_per_K": {"300 K": [447, 258, 112, 40], "600 K": [570, 374, 197, 77], "900 K": [642, 445, 258, 110]}, "seebeck_coefficient_with_scattering_by_density_of_states_microvolt_per_K": {"300 K": [348, 173, 57, 18], "600 K": [474, 281, 120, 35], "900 K": [547, 351, 172, 53]}, "seebeck_coefficient_by_axis_microvolt_per_K": {"a": {"300 K": [447, 258, 111, 40], "600 K": [568, 372, 195, 77], "900 K": [641, 444, 256, 110]}, "b": {"300 K": [449, 260, 114, 40], "600 K": [572, 377, 200, 78], "900 K": [646, 448, 261, 112]}, "c": {"300 K": [445, 258, 112, 39], "600 K": [569, 374, 196, 75], "900 K": [641, 444, 256, 108]}}, "conductivity_over_relaxation_time_1e18_per_ohm_m_s": {"300 K": [0.069, 0.68, 6.4, 58], "600 K": [0.064, 0.64, 6.2, 57], "900 K": [0.061, 0.61, 6.0, 55]}, "conductivity_over_relaxation_time_by_axis_1e18_per_ohm_m_s": {"a": {"300 K": [0.071, 0.7, 6.5, 57], "600 K": [0.065, 0.65, 6.2, 56], "900 K": [0.061, 0.61, 6.0, 55]}, "b": {"300 K": [0.065, 0.65, 6.1, 58], "600 K": [0.061, 0.61, 6.0, 57], "900 K": [0.059, 0.59, 5.8, 55]}, "c": {"300 K": [0.072, 0.7, 6.6, 59], "600 K": [0.066, 0.65, 6.3, 57], "900 K": [0.062, 0.62, 6.1, 56]}}, "undoped_seebeck_coefficient_microvolt_per_K": {"900 K": -185}, "undoped_seebeck_coefficient_with_scattering_by_density_of_states_microvolt_per_K": {"900 K": 69}, "undoped_seebeck_coefficient_by_axis_microvolt_per_K": {"a": {"900 K": -182}, "b": {"900 K": -184}, "c": {"900 K": -188}}, "undoped_conductivity_over_relaxation_time_1e18_per_ohm_m_s": {"900 K": 0.00054}, "undoped_conductivity_over_relaxation_time_by_axis_1e18_per_ohm_m_s": {"a": {"900 K": 0.00054}, "b": {"900 K": 0.00053}, "c": {"900 K": 0.00056}}, "undoped_carriers_of_each_sign_per_cm3": {"900 K": 3800000000000000.0}, "fermi_level_below_the_valence_band_top_eV": {"300 K": [-0.06, 0.01, 0.11, 0.35], "600 K": [-0.19, -0.07, 0.08, 0.34], "900 K": [-0.35, -0.17, 0.03, 0.32]}, "conductivity_mass_in_electron_masses": {"300 K": [0.41, 0.41, 0.44, 0.49], "600 K": [0.44, 0.44, 0.46, 0.5], "900 K": [0.46, 0.46, 0.47, 0.51]}, "seebeck_mass_in_electron_masses": {"300 K": [0.7, 0.73, 0.89, 1.3], "600 K": [0.9, 0.92, 1.0, 1.3], "900 K": [1.1, 1.1, 1.1, 1.3]}, "highest_power_factor_over_relaxation_time_1e10_W_per_m_K2_s": {"300 K": 9.9, "600 K": 34, "900 K": 67}, "doping_at_that_power_factor_per_cm3": {"300 K": 7e+20, "600 K": 7e+20, "900 K": 1e+21}, "seebeck_coefficient_at_that_power_factor_microvolt_per_K": {"300 K": 51, "600 K": 91, "900 K": 110}, "with_a_coefficient_of_at_least_100_microvolt_per_K": {"highest_power_factor_over_relaxation_time_1e10_W_per_m_K2_s": {"300 K": 8.3, "600 K": 34}, "doping_at_that_power_factor_per_cm3": {"300 K": 1e+20, "600 K": 6e+20}, "seebeck_coefficient_at_that_power_factor_microvolt_per_K": {"300 K": 100, "600 K": 102}}, "gap_of_these_bands_eV": 1.6}, "ground_state": {"method": "r²SCAN", "program": "dft", "energy_above_hull_meV_per_atom": 7, "magnetic_order": "none"}, "notes_on_the_results": {"notes": ["The bands are r²SCAN's, corrected by a fit to HSE06's own levels at 44 k-points. Near the edges the fit misses a point that is left out of it by about 4 meV, on average.", "The bands have a gap of 1.60 eV, against a gap of 1.14 eV in r²SCAN with spin–orbit coupling.", "Within 0.3 eV of their top, the valence bands have maxima at Γ (one valley), at Γ (one valley, 0.02 eV lower) and at Γ (one valley, 0.24 eV lower).", "The undoped values hang on the gap, and the coefficient above all on the assumption that electrons and holes have the same relaxation time. At 900 K the two sets disagree even in its sign, so the bands alone don't settle it. At 900 K they hold only for a perfect crystal, since a real one's defects can outnumber so few carriers. At 900 K the coefficient can be tens of μV/K off, since the sums count no state over 18 kT from the Fermi level. At 300 and 600 K the gap is too wide for the sums to give them.", "The highest power factor is sought among the dopings of 10¹⁷ to 10²¹ per cm³ that give the coefficient the carriers' own sign, and leave the Fermi level within 0.5 eV of the gap. At 900 K it is still rising at one of those limits. At 300 and 600 K its coefficient is under 100 μV/K in size, so the carriers' own conduction of heat would leave a poor thermoelectric."], "on_the_method": {"known_error": "In our only tests with gaps over 1 eV in r²SCAN, on three oxides and TiCoSb, whose gaps reach 2.2 eV, it fell short of all 14 measured coefficients, typically by a third."}}, "run_times": {"this_property": ["r²SCAN+SOC single point with band energies, 7 runs (8 atoms, 72 k-points): from 14 s (bands at 26 k-points) to 39 s (bands at 129 k-points) on 16 vCPUs (AMD EPYC), summing to 3.1 min.", "r²SCAN+SOC single point with band energies, 2 runs (8 atoms, 72 k-points): 22 s (bands at 8 k-points) and 24 s (bands at 9 k-points) on 4 vCPUs (AMD EPYC).", "Gaussian-process model of a hybrid's correction to the bands, 3 runs: 2 to 3 s each on 4 vCPUs (AMD EPYC), summing to 7 s.", "HSE06+SOC single point with band energies, 2 runs (8 atoms, 3×3×3 k-mesh, light settings): 2.1 min (bands at 16 k-points) and 2.6 min (bands at 20 k-points) on 16 vCPUs (AMD EPYC).", "BoltzTraP2, band interpolation and Boltzmann transport (8 atoms, 16 bands, 526 irreducible k-points): 23 s on 4 vCPUs (AMD EPYC).", "BoltzTraP2, band interpolation and search for valleys (8 atoms, 16 bands, 526 irreducible k-points): 21 s on 4 vCPUs (AMD EPYC).", "Together these used 2.2 vCPU-hours."]}}